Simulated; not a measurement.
{"formula": "Mg16ZnAl12", "space_group": "Cm", "property": "Bader charges", "method": {"name": "r²SCAN, with Bader's analysis of the density", "program": "our DFT code", "known_error": "In our tests on over 100 crystals, our DFT code's and VASP's mean charges of an element differed by 0.01 e in the median, and by about 0.3 e at most, in perchlorates, where our DFT code's match a calculation with all the electrons."}, "notes": ["Sites are numbered by element in the order of the structure's list, and are given only where an element's atoms differ by 0.05 e or more.", "A Bader charge is not an oxidation state: in a salt it's usually smaller, and in an alloy it also counts how the atoms share the space.", "Our own script averages the atoms' charges, and gives any maximum of the density on a bond between two like atoms of a non-metal or metalloid to those atoms.", "Electrons between the atoms, as in an electride, count as an atom's unless the density has a maximum there."], "caution": "The crystal's structure or ground state is in some doubt; see the notes after the results.", "values": {"mean_charges_e": {"Mg": 1.39, "Zn": -1.41, "Al": -1.74}, "charges_of_unlike_sites_e": {"Mg1": 1.41, "Mg2": 1.5, "Mg3": 1.36, "Mg4": 1.4, "Mg5": 1.37, "Mg6": 1.41, "Mg7": 1.38, "Mg8": 1.4, "Mg9": 1.4, "Mg10": 1.33, "Al1": -1.99, "Al2": -1.13, "Al3": -1.86, "Al4": -1.91, "Al5": -1.49, "Al6": -1.7, "Al7": -1.9}, "mean_basin_volumes_Å3": {"Mg": 8.1, "Zn": 28.5, "Al": 33.9}}, "structure": {"cell": {"a": 10.411, "b": 14.642, "c": 8.983, "beta": 124.52}, "sites": [["Mg", "2a", 0, 0, 0], ["Mg", "2a", 0.0061, 0, 0.3513], ["Mg", "2a", 0.3146, 0, 0.0559], ["Mg", "2a", 0.3643, 0, 0.684], ["Mg", "4b", 0.0166, 0.3084, 0.6612], ["Mg", "4b", 0.0441, 0.3644, 0.3541], ["Mg", "4b", 0.2018, 0.2012, 0.0289], ["Mg", "4b", 0.3294, 0.3253, 0.3531], ["Mg", "4b", 0.3456, 0.3408, 0.7472], ["Mg", "4b", 0.4466, 0.1555, 0.9488], ["Zn", "2a", 0.6449, 0, 0.6726], ["Al", "2a", 0.6388, 0, 0.1728], ["Al", "2a", 0.8173, 0, 0.5365], ["Al", "4b", 0.0954, 0.093, 0.7127], ["Al", "4b", 0.1849, 0.1853, 0.5307], ["Al", "4b", 0.2294, 0.4074, 0.9825], ["Al", "4b", 0.2707, 0.0912, 0.3377], ["Al", "4b", 0.4978, 0.3144, 0.1608]], "relaxed_in": "r²SCAN", "starting_structure": "a calculated one from the Alexandria database"}, "ground_state": {"method": "r²SCAN", "program": "our DFT code", "energy_above_hull_meV_per_atom": 8, "magnetic_order": "none"}, "notes_on_the_results": {"notes": ["The remaining notes are on the crystal's structure and ground state.", "Learned potentials relaxed some other structures of this formula and put them higher, and DFT didn't calculate them, so one may still be lower."]}, "run_times": {"this_property": ["Our DFT code, r²SCAN single point with Bader charges (29 atoms, 180 k-points): 46 s on 16 vCPUs (AMD EPYC)."]}}